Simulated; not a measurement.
{"material": "CuAl₂ on GaAs(110)", "family": "metallic compounds on III–V and II–VI semiconductors", "design": {"semiconductor": "GaAs", "face": "(110)", "contact": "CuAl2"}, "name": "CuAl₂ on GaAs(110)", "semiconductor": "GaAs", "semiconductor_face": "(110)", "contact": "CuAl2", "contact_structure": "relaxed from COD 9012196", "contact_space_group": "I4/mcm", "spin": "none, so any magnetic order is left out", "terminating_element": null, "segregated_element": null, "method": "Periodic cells of alternating semiconductor and contact, each with two interfaces and its own orientation of the contact, which takes the strain. The learned potential PET-MAD chose each cell's endings and arrangement. Our DFT code then relaxed all but the semiconductor's middle in r²SCAN (PAW, 480 eV). A barrier joins r²SCAN's Fermi level to the bulk's HSE06 band edges through the electrostatic potential in that middle, with spin–orbit coupling in the valence edge. It and the interface energy are means of the cell's two interfaces. The interface energy is against the bulk semiconductor and the strained contact, whose strain energy is the learned potential's, at the chemical potentials given, which are in the middle of any range that is left free, and against the pure element for any added atoms. That with no reservoir has each cell at the potentials that favour it least, of those that the two crystals allow. A relaxation has settled once its forces are under 0.12 eV/Å and the next step promises under 0.03 eV, or once they are under 0.35 eV/Å and two steps have gained under 0.03 eV.", "check_against_measurements": {"summary": "This method failed its comparison with measurements on such contacts. Against 47 published barriers of cleanly laid contacts on III–V crystals, nearly all pure metals and two on an antimony-covered face, it was 0.30 eV off (root mean square), and 0.19 eV too low on average. The difference between two contacts on one crystal was 0.22 eV off, which is worse than the 0.17 eV of predicting none, though the difference between two semiconductors under one metal did beat that. These compounds, the ordered alloys and interface energies are unchecked. So these values are this method's, and aren't known to be a real contact's.", "properties": {}}, "notes": ["arsenic's chemical potential is against its layers as r²SCAN relaxed them, which lie much further apart than in grey arsenic", "every interface is clean and at 0 K; the search lets the outer 3 to 4 Å of each crystal mix, which for a reactive metal can take up most or all of the contact, as that may be only 11 Å thick", "the search is short and can miss the lowest arrangement, and the barriers have no image lowering or band bending", "the k-mesh is shifted to leave out the zone's centre, so states at a band's very edge aren't sampled; a negative barrier means that the Fermi level lies in the band, and its size is rough", "VASP supplied the band edges' small steps from the k-mesh to the true extrema, and the spin–orbit shift"], "caution": "Some of these results are doubtful; see the notes after them.", "electron_barrier_eV": 0.63, "hole_barrier_eV": 0.6, "hse06_band_gap_eV": 1.23, "interface_energy_J_per_m2": 0.91, "interface_energy_with_no_reservoir_J_per_m2": 1.04, "values_are": "means over the cells", "cells_without_a_result": 0, "barrier_standard_error_eV": 0.07, "barrier_standard_error_is": "from the 0.14 eV by which such a contact's cells usually scatter", "chemical_potentials_against_the_elements_eV": {"Ga": -0.45, "As": -0.45, "Cu": -0.24, "Al": -0.12}, "cells": [{"contact_face": "(001)", "contact_strains_percent": [0.2, -5.5], "area_angstrom2": 68.2, "formula": "Al49As42Cu20Ga39", "electron_barrier_eV": 0.64, "hole_barrier_eV": 0.59, "interface_energy_J_per_m2": 0.89, "rough_electron_barriers_at_the_semiconductors_upper_and_lower_faces_from_the_field_in_its_middle_eV": [0.56, 0.72], "k_mesh": [6, 2, 1], "largest_force_eV_per_angstrom": 0.054, "relaxation_settled": true, "thickest_mixed_layer_angstrom": 0.0, "contact_atoms": 69, "contact_atoms_over_3.6_angstrom_from_the_semiconductors": 52, "structure_from_the_learned_potential": {"lattice_angstrom": [[0.0, 5.671, 0.0], [-12.029, 0.0, 0.0], [0.533, -1.051, 42.857]], "species": ["Al", "Al", "Al", "Al", "Al", "Al", "Al", "Al", "Cu", "Cu", "Cu", "Cu", "Al", "Al", "Al", "Al", "Al", "Al", "Al", "Al", "Ga", "Ga", "As", "Ga", "As", "As", "As", "As", "As", "Ga", "Ga", "Ga", "Ga", "Ga", "Ga", "As", "As", "As", "Ga", "As", "Ga", "As", "Ga", "As", "Ga", "As", "Ga", "As", "Ga", "As", "Ga", "As", "Ga", "As", "Ga", "As", "Ga", "As", "Ga", "As", "Ga", "As", "Ga", "As", "Ga", "As", "Ga", "As", "Ga", "As", "Ga", "As", "Ga", "As", "Ga", "As", "Ga", "As", "Ga", "As", "As", "As", "As", "Ga", "Ga", "Ga", "Ga", "Ga", "Ga", "As", "As", "As", "Ga", "As", "Ga", "As", "Ga", "As", "As", "Al", "As", "As", "Al", "Al", "Al", "Al", "Al", "Al", "Al", "Cu", "Al", "Cu", "Cu", "Cu", "Al", "Al", "Al", "Al", "Al", "Al", "Al", "Al", "Cu", "Cu", "Cu", "Cu", "Al", "Al", "Al", "Al", "Al", "Al", "Al", "Al", "Cu", "Cu", "Cu", "Cu", "Al", "Al", "Al", "Al", "Al", "Al", "Al", "Al", "Cu", "Cu", "Cu", "Cu"], "cartesian_positions_angstrom": [[-6.006, 5.328, -17.043], [-11.987, 5.285, -16.998], [-3.036, 4.237, -16.997], [-2.016, 1.443, -16.992], [-8.009, 1.438, -16.962], [-10.978, 2.456, -16.965], [-8.983, 4.257, -16.891], [-5.028, 2.446, -16.906], [-7.005, 3.402, -15.687], [-0.986, 3.388, -15.668], [-3.991, 0.552, -15.641], [-10.028, 0.479, -15.613], [-8.725, 2.226, -14.395], [-5.963, 1.55, -14.369], [-5.323, 4.573, -14.374], [-8.029, 5.265, -14.323], [-11.399, 2.138, -14.282], [-2.069, 1.584, -14.26], [-2.608, 4.657, -14.283], [-11.996, 5.241, -14.221], [-6.022, 2.683, -12.113], [-10.005, 2.806, -12.058], [-4.023, 4.297, -12.094], [-2.022, 2.718, -12.045], [-8.008, 4.253, -12.02], [0.004, 4.224, -11.964], [-10.009, 1.398, -10.05], [-6.016, 1.432, -10.01], [-2.007, 1.423, -9.989], [-4.017, 5.714, -10.044], [-8.002, 5.671, -10.02], [0.002, 5.688, -10.004], [-10.019, 2.829, -8.03], [-6.013, 2.846, -8.004], [-2.007, 2.852, -7.996], [-4.012, 4.26, -8.046], [-8.02, 4.25, -8.022], [-12.022, 4.25, -8.018], [0.0, 0.0, -6.015], [-2.005, 1.418, -6.015], [-8.019, 0.0, -6.015], [-10.024, 1.418, -6.015], [-4.01, 0.0, -6.015], [-6.015, 1.418, -6.015], [-10.024, 2.835, -4.01], [0.0, 4.253, -4.01], [-6.015, 2.835, -4.01], [-8.019, 4.253, -4.01], [-2.005, 2.835, -4.01], [-4.01, 4.253, -4.01], [-8.019, 0.0, -2.005], [-10.024, 1.418, -2.005], [-4.01, 0.0, -2.005], [-6.015, 1.418, -2.005], [0.0, 0.0, -2.005], [-2.005, 1.418, -2.005], [-6.015, 2.835, 0.0], [-8.019, 4.253, 0.0], [-2.005, 2.835, 0.0], [-4.01, 4.253, 0.0], [-10.024, 2.835, 0.0], [-12.029, 4.253, 0.0], [-4.01, 0.0, 2.005], [-6.015, 1.418, 2.005], [0.0, 0.0, 2.005], [-2.005, 1.418, 2.005], [-8.019, 0.0, 2.005], [-10.024, 1.418, 2.005], [-2.005, 2.835, 4.01], [-4.01, 4.253, 4.01], [-10.024, 2.835, 4.01], [-12.029, 4.253, 4.01], [-6.015, 2.835, 4.01], [-8.019, 4.253, 4.01], [0.0, 0.0, 6.015], [-2.005, 1.418, 6.015], [-8.019, 0.0, 6.015], [-10.024, 1.418, 6.015], [-4.01, 0.0, 6.015], [-6.015, 1.418, 6.015], [-12.03, 4.249, 8.024], [-8.021, 4.25, 8.024], [-4.011, 4.256, 8.038], [-10.024, 2.833, 8.012], [-2.011, 2.838, 8.006], [-6.013, 2.838, 8.01], [-12.022, 5.671, 10.026], [-8.015, 5.668, 10.029], [-4.028, 5.661, 10.056], [-2.014, 1.394, 10.002], [-10.021, 1.422, 10.03], [-6.015, 1.413, 10.014], [-2.046, 2.885, 11.92], [-0.03, 4.248, 12.043], [-10.007, 2.888, 12.0], [-7.982, 4.261, 12.05], [-6.004, 2.822, 12.005], [-4.031, 4.282, 12.115], [-9.986, 1.341, 13.921], [-12.035, 5.654, 14.044], [-2.073, 1.506, 13.988], [-6.002, 1.434, 14.052], [-7.981, 5.563, 14.143], [-4.052, 5.601, 14.236], [-8.401, 3.579, 15.975], [-2.433, 2.914, 16.085], [-1.843, 5.743, 16.186], [-10.283, 1.638, 16.323], [-11.5, 4.347, 16.314], [-6.636, 5.265, 16.403], [-5.829, 2.775, 16.151], [-4.1, 4.624, 16.488], [-9.393, 5.277, 17.371], [-0.372, 2.258, 17.289], [-7.887, 1.526, 17.75], [-5.201, 0.563, 18.186], [-1.396, 4.181, 18.505], [-11.42, 0.338, 18.606], [-7.4, 4.318, 18.602], [-2.363, 1.352, 18.497], [-10.254, 3.154, 18.656], [-4.384, 3.127, 18.449], [-0.381, 2.288, 19.757], [-6.456, 2.275, 19.614], [-3.426, 5.083, 19.55], [-9.42, 5.187, 19.806], [-11.469, 4.258, 21.008], [-5.409, 4.198, 20.845], [-10.426, 1.429, 21.063], [-4.481, 1.334, 20.842], [-7.408, 0.356, 20.981], [-1.462, 0.336, 20.939], [-8.424, 3.187, 20.966], [-2.473, 3.15, 20.926], [-9.445, 5.128, 22.234], [-3.457, 5.121, 22.128], [-0.449, 2.279, 22.202], [-6.435, 2.305, 22.148], [-8.451, 1.418, 23.443], [-2.456, 1.401, 23.401], [-7.437, 4.248, 23.45], [-1.466, 4.236, 23.4], [-4.446, 3.198, 23.401], [-10.469, 3.178, 23.442], [-5.422, 0.384, 23.392], [-11.475, 0.336, 23.472], [-6.455, 2.304, 24.655], [-0.452, 2.306, 24.683], [-9.451, 5.122, 24.695], [-3.456, 5.147, 24.66]]}, "structure_relaxed_in_r2scan": {"lattice_angstrom": [[0.0, 5.671, 0.0], [-12.029, 0.0, 0.0], [0.566, -1.061, 42.75]], "species": ["Al", "Al", "Al", "Al", "Al", "Al", "Al", "Al", "Cu", "Cu", "Cu", "Cu", "Al", "Al", "Al", "Al", "Al", "Al", "Al", "Al", "Ga", "Ga", "As", "Ga", "As", "As", "As", "As", "As", "Ga", "Ga", "Ga", "Ga", "Ga", "Ga", "As", "As", "As", "Ga", "As", "Ga", "As", "Ga", "As", "Ga", "As", "Ga", "As", "Ga", "As", "Ga", "As", "Ga", "As", "Ga", "As", "Ga", "As", "Ga", "As", "Ga", "As", "Ga", "As", "Ga", "As", "Ga", "As", "Ga", "As", "Ga", "As", "Ga", "As", "Ga", "As", "Ga", "As", "Ga", "As", "As", "As", "As", "Ga", "Ga", "Ga", "Ga", "Ga", "Ga", "As", "As", "As", "Ga", "As", "Ga", "As", "Ga", "As", "As", "Al", "As", "As", "Al", "Al", "Al", "Al", "Al", "Al", "Al", "Cu", "Al", "Cu", "Cu", "Cu", "Al", "Al", "Al", "Al", "Al", "Al", "Al", "Al", "Cu", "Cu", "Cu", "Cu", "Al", "Al", "Al", "Al", "Al", "Al", "Al", "Al", "Cu", "Cu", "Cu", "Cu", "Al", "Al", "Al", "Al", "Al", "Al", "Al", "Al", "Cu", "Cu", "Cu", "Cu"], "cartesian_positions_angstrom": [[-5.992, 5.318, -16.993], [-11.991, 5.268, -16.961], [-3.013, 4.252, -16.944], [-2.039, 1.486, -16.971], [-7.987, 1.417, -16.949], [-10.988, 2.461, -16.936], [-8.98, 4.261, -16.907], [-5.023, 2.432, -16.915], [-7.005, 3.404, -15.684], [-0.975, 3.394, -15.63], [-3.977, 0.565, -15.621], [-10.043, 0.457, -15.611], [-8.752, 2.222, -14.45], [-5.994, 1.555, -14.414], [-5.326, 4.592, -14.386], [-8.021, 5.256, -14.355], [-11.416, 2.102, -14.28], [-2.042, 1.587, -14.26], [-2.588, 4.678, -14.264], [-12.012, 5.224, -14.192], [-6.02, 2.673, -12.14], [-10.0, 2.812, -12.072], [-4.028, 4.299, -12.093], [-2.03, 2.702, -12.046], [-7.994, 4.26, -12.039], [-0.008, 4.214, -11.944], [-10.008, 1.403, -10.051], [-6.026, 1.439, -10.016], [-2.007, 1.419, -9.978], [-4.025, 5.722, -10.042], [-8.008, 5.664, -10.026], [0.008, 5.686, -9.994], [-10.018, 2.829, -8.038], [-6.014, 2.846, -8.013], [-2.012, 2.855, -8.001], [-4.016, 4.265, -8.042], [-8.019, 4.254, -8.018], [-12.023, 4.25, -8.008], [0.0, 0.0, -6.015], [-2.005, 1.418, -6.015], [-8.019, 0.0, -6.015], [-10.024, 1.418, -6.015], [-4.01, 0.0, -6.015], [-6.015, 1.418, -6.015], [-10.024, 2.835, -4.01], [0.0, 4.253, -4.01], [-6.015, 2.835, -4.01], [-8.019, 4.253, -4.01], [-2.005, 2.835, -4.01], [-4.01, 4.253, -4.01], [-8.019, 0.0, -2.005], [-10.024, 1.418, -2.005], [-4.01, 0.0, -2.005], [-6.015, 1.418, -2.005], [0.0, 0.0, -2.005], [-2.005, 1.418, -2.005], [-6.015, 2.835, 0.0], [-8.019, 4.253, 0.0], [-2.005, 2.835, 0.0], [-4.01, 4.253, 0.0], [-10.024, 2.835, 0.0], [-12.029, 4.253, 0.0], [-4.01, 0.0, 2.005], [-6.015, 1.418, 2.005], [0.0, 0.0, 2.005], [-2.005, 1.418, 2.005], [-8.019, 0.0, 2.005], [-10.024, 1.418, 2.005], [-2.005, 2.835, 4.01], [-4.01, 4.253, 4.01], [-10.024, 2.835, 4.01], [-12.029, 4.253, 4.01], [-6.015, 2.835, 4.01], [-8.019, 4.253, 4.01], [0.0, 0.0, 6.015], [-2.005, 1.418, 6.015], [-8.019, 0.0, 6.015], [-10.024, 1.418, 6.015], [-4.01, 0.0, 6.015], [-6.015, 1.418, 6.015], [-12.03, 4.262, 8.03], [-8.024, 4.265, 8.033], [-4.016, 4.26, 8.035], [-10.024, 2.841, 8.018], [-2.011, 2.846, 8.009], [-6.019, 2.84, 8.016], [-12.022, 5.691, 10.037], [-8.022, 5.682, 10.053], [-4.031, 5.672, 10.057], [-2.018, 1.41, 9.996], [-10.024, 1.444, 10.039], [-6.018, 1.43, 10.021], [-2.049, 2.899, 11.918], [-0.038, 4.269, 12.05], [-10.018, 2.894, 12.032], [-7.991, 4.272, 12.072], [-6.005, 2.837, 12.028], [-4.028, 4.304, 12.108], [-9.991, 1.312, 13.922], [-12.073, 5.686, 14.066], [-2.086, 1.547, 14.0], [-6.0, 1.454, 14.058], [-7.958, 5.572, 14.186], [-4.038, 5.642, 14.232], [-8.42, 3.556, 16.041], [-2.411, 2.936, 16.116], [-1.822, 5.787, 16.262], [-10.274, 1.634, 16.337], [-11.505, 4.308, 16.357], [-6.659, 5.213, 16.451], [-5.857, 2.738, 16.194], [-4.102, 4.647, 16.469], [-9.413, 5.272, 17.362], [-0.392, 2.209, 17.295], [-7.904, 1.479, 17.799], [-5.204, 0.578, 18.18], [-1.433, 4.14, 18.488], [-11.446, 0.301, 18.582], [-7.414, 4.279, 18.611], [-2.406, 1.403, 18.557], [-10.237, 3.122, 18.649], [-4.395, 3.166, 18.441], [-0.366, 2.27, 19.751], [-6.436, 2.271, 19.614], [-3.427, 5.093, 19.549], [-9.432, 5.169, 19.798], [-11.474, 4.256, 20.988], [-5.427, 4.198, 20.866], [-10.404, 1.418, 21.048], [-4.455, 1.33, 20.83], [-7.416, 0.351, 20.925], [-1.458, 0.332, 20.931], [-8.427, 3.174, 20.979], [-2.489, 3.14, 20.929], [-9.446, 5.118, 22.206], [-3.446, 5.11, 22.097], [-0.433, 2.274, 22.156], [-6.43, 2.278, 22.112], [-8.435, 1.404, 23.392], [-2.445, 1.38, 23.348], [-7.405, 4.243, 23.36], [-1.437, 4.231, 23.344], [-4.407, 3.169, 23.311], [-10.443, 3.163, 23.391], [-5.41, 0.36, 23.345], [-11.488, 0.323, 23.41], [-6.421, 2.296, 24.564], [-0.427, 2.306, 24.606], [-9.426, 5.118, 24.631], [-3.428, 5.118, 24.599]]}}, {"contact_face": "(101)", "contact_strains_percent": [4.4, -5.5], "area_angstrom2": 45.5, "formula": "Al28As26Cu14Ga25", "electron_barrier_eV": 0.51, "hole_barrier_eV": 0.71, "interface_energy_J_per_m2": 0.9, "rough_electron_barriers_at_the_semiconductors_upper_and_lower_faces_from_the_field_in_its_middle_eV": [0.59, 0.44], "k_mesh": [6, 4, 1], "largest_force_eV_per_angstrom": 0.048, "relaxation_settled": true, "thickest_mixed_layer_angstrom": 0.0, "contact_atoms": 42, "contact_atoms_over_3.6_angstrom_from_the_semiconductors": 30, "structure_from_the_learned_potential": {"lattice_angstrom": [[0.0, 5.671, 0.0], [-8.019, 0.0, 0.0], [4.028, -1.26, 39.668]], "species": ["Al", "Al", "Cu", "Cu", "Al", "Al", "Al", "Cu", "Al", "Cu", "Al", "Al", "Ga", "Ga", "As", "As", "As", "As", "Ga", "Ga", "Ga", "Ga", "As", "As", "Ga", "As", "Ga", "As", "Ga", "As", "Ga", "As", "Ga", "As", "Ga", "As", "Ga", "As", "Ga", "As", "Ga", "As", "Ga", "As", "Ga", "As", "Ga", "As", "Ga", "As", "Ga", "As", "As", "As", "Ga", "Ga", "Ga", "As", "Ga", "As", "As", "Ga", "As", "Al", "Al", "Cu", "Cu", "Al", "Al", "Al", "Al", "Cu", "Cu", "Al", "Al", "Al", "Al", "Cu", "Cu", "Al", "Al", "Al", "Al", "Cu", "Cu", "Al", "Al", "Al", "Al", "Cu", "Cu", "Al", "Al"], "cartesian_positions_angstrom": [[-5.654, 0.483, -16.52], [-1.752, 3.046, -16.302], [-3.996, 4.205, -16.236], [-7.974, 1.362, -16.099], [-2.078, 5.669, -16.071], [-6.347, 3.385, -15.876], [-3.969, 2.676, -14.386], [-6.043, 1.445, -14.259], [-7.808, 5.38, -14.262], [-1.941, 1.383, -14.164], [-4.08, 5.639, -14.17], [-0.022, 2.719, -13.973], [-6.026, 2.698, -12.134], [-1.988, 2.73, -12.119], [-4.011, 4.231, -12.095], [0.004, 4.339, -11.972], [-2.013, 1.42, -10.045], [-5.995, 1.416, -10.044], [-4.005, 5.662, -10.024], [0.007, 5.723, -9.939], [-2.012, 2.826, -8.016], [-6.002, 2.829, -8.018], [-4.006, 4.246, -8.03], [0.002, 4.232, -8.011], [-4.01, 0.0, -6.015], [-6.015, 1.418, -6.015], [0.0, 0.0, -6.015], [-2.005, 1.418, -6.015], [-2.005, 2.835, -4.01], [-4.01, 4.253, -4.01], [-6.015, 2.835, -4.01], [0.0, 4.253, -4.01], [0.0, 0.0, -2.005], [-2.005, 1.418, -2.005], [-4.01, 0.0, -2.005], [-6.015, 1.418, -2.005], [-6.015, 2.835, 0.0], [0.0, 4.253, 0.0], [-2.005, 2.835, 0.0], [-4.01, 4.253, 0.0], [-4.01, 0.0, 2.005], [-6.015, 1.418, 2.005], [0.0, 0.0, 2.005], [-2.005, 1.418, 2.005], [-2.005, 2.835, 4.01], [-4.01, 4.253, 4.01], [-6.015, 2.835, 4.01], [0.0, 4.253, 4.01], [0.0, 0.0, 6.015], [-2.005, 1.418, 6.015], [-4.01, 0.0, 6.015], [-6.015, 1.418, 6.015], [-8.012, 4.219, 7.992], [-4.03, 4.273, 8.046], [-2.038, 2.851, 8.005], [-5.994, 2.81, 8.038], [-7.991, 5.717, 9.9], [-2.027, 1.381, 9.983], [-4.045, 5.625, 10.11], [-6.017, 1.468, 10.12], [-0.092, 4.477, 12.012], [-1.922, 2.745, 11.999], [-4.018, 4.179, 12.163], [-6.108, 2.813, 12.245], [-1.187, 0.565, 13.585], [-0.072, 2.774, 13.884], [-3.918, 5.789, 13.893], [-6.345, 0.931, 14.272], [-2.417, 3.679, 14.566], [-4.122, 1.96, 15.568], [-7.935, 4.842, 15.592], [-2.337, 5.798, 15.808], [-6.413, 2.937, 15.825], [-4.764, 4.831, 16.081], [-0.714, 2.062, 16.22], [-2.425, 3.832, 17.459], [-6.387, 0.98, 17.405], [-0.795, 5.754, 17.76], [-4.802, 2.935, 17.776], [-3.174, 0.984, 18.052], [-7.167, 3.797, 18.099], [-0.847, 2.056, 19.32], [-4.809, 4.898, 19.32], [-7.218, 5.781, 19.63], [-3.216, 2.926, 19.684], [-1.598, 4.906, 19.997], [-5.59, 2.031, 19.994], [-7.275, 3.798, 21.145], [-3.248, 0.969, 21.287], [-5.6, 5.73, 21.546], [-1.627, 2.932, 21.577], [0.022, 0.973, 21.843], [-4.019, 3.756, 21.917]]}, "structure_relaxed_in_r2scan": {"lattice_angstrom": [[0.0, 5.671, 0.0], [-8.019, 0.0, 0.0], [4.009, -1.229, 39.638]], "species": ["Al", "Al", "Cu", "Cu", "Al", "Al", "Al", "Cu", "Al", "Cu", "Al", "Al", "Ga", "Ga", "As", "As", "As", "As", "Ga", "Ga", "Ga", "Ga", "As", "As", "Ga", "As", "Ga", "As", "Ga", "As", "Ga", "As", "Ga", "As", "Ga", "As", "Ga", "As", "Ga", "As", "Ga", "As", "Ga", "As", "Ga", "As", "Ga", "As", "Ga", "As", "Ga", "As", "As", "As", "Ga", "Ga", "Ga", "As", "Ga", "As", "As", "Ga", "As", "Al", "Al", "Cu", "Cu", "Al", "Al", "Al", "Al", "Cu", "Cu", "Al", "Al", "Al", "Al", "Cu", "Cu", "Al", "Al", "Al", "Al", "Cu", "Cu", "Al", "Al", "Al", "Al", "Cu", "Cu", "Al", "Al"], "cartesian_positions_angstrom": [[-5.652, 0.443, -16.455], [-1.742, 3.036, -16.298], [-3.993, 4.214, -16.228], [-7.971, 1.34, -16.102], [-2.096, 5.67, -16.055], [-6.332, 3.374, -15.85], [-3.966, 2.591, -14.494], [-6.045, 1.441, -14.233], [-7.819, 5.406, -14.244], [-1.925, 1.383, -14.171], [-4.087, 5.621, -14.167], [-0.031, 2.729, -13.985], [-6.032, 2.726, -12.154], [-1.988, 2.724, -12.135], [-4.004, 4.239, -12.104], [-0.008, 4.351, -11.963], [-2.02, 1.436, -10.03], [-5.995, 1.434, -10.05], [-4.005, 5.662, -10.042], [0.002, 5.742, -9.933], [-2.018, 2.836, -8.022], [-5.998, 2.832, -8.03], [-4.01, 4.26, -8.026], [0.003, 4.24, -8.004], [-4.01, 0.0, -6.015], [-6.015, 1.418, -6.015], [0.0, 0.0, -6.015], [-2.005, 1.418, -6.015], [-2.005, 2.835, -4.01], [-4.01, 4.253, -4.01], [-6.015, 2.835, -4.01], [0.0, 4.253, -4.01], [0.0, 0.0, -2.005], [-2.005, 1.418, -2.005], [-4.01, 0.0, -2.005], [-6.015, 1.418, -2.005], [-6.015, 2.835, 0.0], [0.0, 4.253, 0.0], [-2.005, 2.835, 0.0], [-4.01, 4.253, 0.0], [-4.01, 0.0, 2.005], [-6.015, 1.418, 2.005], [0.0, 0.0, 2.005], [-2.005, 1.418, 2.005], [-2.005, 2.835, 4.01], [-4.01, 4.253, 4.01], [-6.015, 2.835, 4.01], [0.0, 4.253, 4.01], [0.0, 0.0, 6.015], [-2.005, 1.418, 6.015], [-4.01, 0.0, 6.015], [-6.015, 1.418, 6.015], [-8.015, 4.214, 7.984], [-4.036, 4.277, 8.033], [-2.043, 2.849, 8.014], [-5.996, 2.813, 8.042], [-8.006, 5.712, 9.896], [-2.039, 1.378, 9.98], [-4.058, 5.623, 10.105], [-6.032, 1.47, 10.108], [-0.135, 4.491, 12.03], [-1.938, 2.745, 12.004], [-4.028, 4.176, 12.126], [-6.127, 2.835, 12.223], [-1.155, 0.584, 13.609], [-0.051, 2.808, 13.875], [-3.905, 5.706, 13.933], [-6.33, 0.973, 14.306], [-2.389, 3.662, 14.596], [-4.086, 1.936, 15.566], [-7.883, 4.851, 15.595], [-2.327, 5.797, 15.827], [-6.387, 2.942, 15.87], [-4.749, 4.833, 16.129], [-0.693, 2.055, 16.188], [-2.424, 3.85, 17.486], [-6.401, 0.99, 17.41], [-0.79, 5.773, 17.747], [-4.789, 2.924, 17.792], [-3.161, 0.99, 18.068], [-7.175, 3.813, 18.079], [-0.826, 2.064, 19.33], [-4.818, 4.876, 19.354], [-7.227, 5.791, 19.631], [-3.203, 2.939, 19.688], [-1.596, 4.921, 19.992], [-5.593, 2.017, 19.983], [-7.272, 3.797, 21.136], [-3.238, 0.975, 21.275], [-5.599, 5.725, 21.533], [-1.637, 2.94, 21.568], [0.022, 0.988, 21.851], [-4.048, 3.716, 21.95]]}}, {"contact_face": "(101)", "contact_strains_percent": [3.6, -4.7], "area_angstrom2": 90.9, "formula": "Al64As52Cu30Ga52", "electron_barrier_eV": 0.67, "hole_barrier_eV": 0.55, "interface_energy_J_per_m2": 0.87, "rough_electron_barriers_at_the_semiconductors_upper_and_lower_faces_from_the_field_in_its_middle_eV": [0.61, 0.74], "k_mesh": [4, 4, 1], "largest_force_eV_per_angstrom": 0.039, "relaxation_settled": true, "thickest_mixed_layer_angstrom": 2.1, "contact_atoms": 94, "contact_atoms_over_3.6_angstrom_from_the_semiconductors": 65, "structure_from_the_learned_potential": {"lattice_angstrom": [[8.019, 5.671, 0.0], [-8.019, 5.671, 0.0], [-0.1, -5.574, 41.704]], "species": ["Al", "Al", "Al", "Al", "Cu", "Cu", "Cu", "Cu", "Al", "Al", "Al", "Al", "Al", "Al", "Al", "Al", "Cu", "Cu", "Ga", "Al", "Al", "Al", "Ga", "Ga", "As", "Al", "As", "Ga", "As", "As", "As", "As", "As", "Ga", "Ga", "As", "Ga", "Ga", "Ga", "Ga", "Ga", "Ga", "As", "As", "As", "As", "Ga", "As", "Ga", "As", "Ga", "As", "Ga", "As", "Ga", "As", "Ga", "As", "Ga", "As", "Ga", "As", "Ga", "As", "Ga", "As", "Ga", "As", "Ga", "As", "Ga", "As", "Ga", "As", "Ga", "As", "Ga", "As", "Ga", "As", "Ga", "As", "Ga", "As", "Ga", "As", "Ga", "As", "Ga", "As", "Ga", "As", "Ga", "As", "Ga", "As", "Ga", "As", "Ga", "As", "Ga", "As", "As", "As", "As", "As", "Ga", "Ga", "Ga", "Ga", "Ga", "Ga", "Ga", "Ga", "As", "As", "As", "As", "Ga", "As", "Al", "As", "As", "As", "Ga", "Ga", "Al", "Al", "Ga", "Cu", "Cu", "Al", "Cu", "Cu", "Al", "Al", "Al", "Al", "Al", "Al", "Al", "Al", "Cu", "Cu", "Cu", "Cu", "Al", "Al", "Al", "Al", "Al", "Al", "Al", "Al", "Cu", "Cu", "Cu", "Cu", "Al", "Al", "Al", "Al", "Al", "Al", "Al", "Al", "Cu", "Cu", "Cu", "Cu", "Al", "Al", "Al", "Al", "Al", "Al", "Al", "Al", "Cu", "Cu", "Cu", "Cu", "Al", "Al", "Al", "Al", "Al", "Al", "Al", "Al", "Cu", "Cu", "Cu", "Cu", "Al", "Al", "Al", "Al"], "cartesian_positions_angstrom": [[1.654, 2.14, -16.46], [-2.428, 4.896, -16.408], [3.734, 6.325, -16.275], [-0.303, 9.284, -16.168], [2.053, 8.248, -16.106], [0.041, 4.093, -16.084], [-3.971, 6.882, -16.01], [6.096, 5.454, -15.831], [4.427, 3.64, -15.748], [0.248, 6.617, -15.781], [-5.745, 5.012, -15.707], [-1.491, 2.206, -15.585], [2.129, 4.528, -14.767], [4.098, 8.727, -14.715], [-2.026, 7.45, -14.461], [0.008, 11.456, -14.239], [-3.528, 5.399, -14.125], [0.552, 2.645, -14.145], [2.241, 6.953, -13.978], [-0.989, 4.989, -14.019], [-5.407, 6.998, -13.971], [4.96, 6.242, -13.73], [-1.984, 8.56, -12.184], [-2.145, 2.444, -12.078], [0.007, 10.041, -12.136], [1.997, 8.558, -12.059], [-3.947, 4.245, -12.084], [2.093, 2.912, -12.047], [4.093, 4.426, -12.09], [-0.152, 4.053, -11.93], [-1.992, 7.158, -10.118], [1.999, 7.099, -10.057], [-5.99, 7.124, -10.049], [0.017, 11.344, -10.048], [-3.968, 5.712, -10.06], [6.006, 7.028, -9.909], [-0.032, 5.705, -10.001], [4.002, 5.654, -9.967], [-1.991, 8.506, -8.039], [2.004, 8.494, -8.026], [2.003, 2.83, -8.014], [-2.011, 2.862, -7.995], [-4.014, 4.27, -8.052], [0.02, 9.926, -8.035], [0.0, 4.257, -8.018], [4.001, 4.225, -7.997], [-4.01, 5.671, -6.015], [2.005, 7.088, -6.015], [0.0, 0.0, -6.015], [-2.005, 7.088, -6.015], [0.0, 5.671, -6.015], [-2.005, 1.418, -6.015], [4.01, 5.671, -6.015], [2.005, 1.418, -6.015], [-2.005, 8.506, -4.01], [-4.01, 4.253, -4.01], [2.005, 2.835, -4.01], [0.0, 9.924, -4.01], [2.005, 8.506, -4.01], [0.0, 4.253, -4.01], [-2.005, 2.835, -4.01], [4.01, 4.253, -4.01], [-8.019, 5.671, -2.005], [-2.005, 7.088, -2.005], [4.01, 5.671, -2.005], [2.005, 1.418, -2.005], [-4.01, 5.671, -2.005], [2.005, 7.088, -2.005], [0.0, 5.671, -2.005], [6.015, 7.088, -2.005], [2.005, 2.835, 0.0], [0.0, 9.924, 0.0], [-2.005, 2.835, 0.0], [4.01, 4.253, 0.0], [-2.005, 8.506, 0.0], [-4.01, 4.253, 0.0], [2.005, 8.506, 0.0], [0.0, 4.253, 0.0], [4.01, 5.671, 2.005], [-6.015, 7.088, 2.005], [0.0, 5.671, 2.005], [-2.005, 1.418, 2.005], [0.0, 0.0, 2.005], [-2.005, 7.088, 2.005], [-4.01, 5.671, 2.005], [2.005, 7.088, 2.005], [-2.005, 2.835, 4.01], [4.01, 4.253, 4.01], [2.005, 8.506, 4.01], [0.0, 4.253, 4.01], [2.005, 2.835, 4.01], [0.0, 9.924, 4.01], [-2.005, 8.506, 4.01], [-4.01, 4.253, 4.01], [0.0, 5.671, 6.015], [-2.005, 1.418, 6.015], [-4.01, 5.671, 6.015], [2.005, 7.088, 6.015], [4.01, 5.671, 6.015], [-6.015, 7.088, 6.015], [0.0, 0.0, 6.015], [-2.005, 7.088, 6.015], [4.005, 4.223, 7.989], [-4.028, 4.245, 8.031], [-0.001, 4.255, 8.028], [0.004, 9.932, 8.05], [-2.002, 2.857, 7.999], [1.996, 2.823, 8.015], [1.982, 8.498, 8.024], [-1.997, 8.499, 8.032], [4.056, 5.673, 9.928], [-4.01, 5.696, 10.006], [0.007, 11.387, 10.037], [-0.065, 5.64, 10.052], [6.015, 7.101, 9.985], [1.98, 7.012, 10.012], [-6.0, 7.139, 10.078], [-2.027, 7.107, 10.082], [2.064, 8.447, 11.949], [4.106, 4.5, 12.02], [2.146, 3.022, 11.99], [-3.969, 4.25, 12.03], [-0.097, 9.912, 12.083], [-0.149, 4.088, 12.067], [-2.121, 8.4, 12.193], [-2.157, 2.489, 12.212], [4.902, 6.258, 13.802], [-0.82, 5.547, 13.976], [-5.197, 7.535, 14.076], [3.306, 8.359, 14.138], [7.38, 5.533, 14.177], [1.0, 9.257, 14.253], [1.233, 4.108, 14.229], [-2.618, 7.153, 14.216], [-4.166, 5.148, 14.393], [1.736, 6.54, 14.574], [-0.406, 2.231, 14.826], [-2.3, 9.433, 14.895], [-6.539, 5.922, 15.792], [3.284, 4.554, 15.78], [-2.722, 3.19, 15.784], [-0.549, 7.445, 15.883], [3.746, 6.947, 16.061], [-2.271, 5.602, 16.058], [1.728, 2.707, 16.183], [-0.214, 9.865, 16.262], [6.138, 6.129, 16.402], [-3.822, 7.592, 16.475], [0.102, 4.636, 16.463], [2.274, 8.912, 16.62], [1.779, 6.37, 17.707], [-2.166, 9.294, 17.8], [-4.154, 5.074, 17.738], [-0.21, 2.138, 17.747], [4.204, 5.564, 18.019], [0.24, 8.38, 18.1], [-1.816, 4.15, 18.01], [-5.782, 6.955, 18.046], [4.556, 7.987, 18.38], [0.592, 10.801, 18.51], [-1.43, 6.55, 18.43], [2.583, 3.705, 18.436], [0.256, 4.568, 19.56], [-3.726, 7.414, 19.592], [2.296, 8.81, 19.618], [6.254, 6.005, 19.558], [4.628, 4.163, 19.965], [0.619, 6.978, 19.985], [-1.398, 2.747, 19.943], [-5.379, 5.583, 19.981], [3.026, 6.109, 20.256], [-0.972, 8.954, 20.319], [-2.968, 4.713, 20.268], [1.024, 1.874, 20.265], [2.686, 3.598, 21.528], [-1.328, 6.429, 21.576], [4.676, 7.852, 21.52], [0.688, 10.698, 21.545], [-2.915, 8.39, 21.871], [1.082, 5.554, 21.845], [-0.941, 1.314, 21.826], [-4.916, 4.155, 21.854], [5.42, 5.155, 22.232], [1.455, 7.981, 22.244], [-0.583, 3.736, 22.228], [-4.528, 6.552, 22.255], [1.128, 1.759, 23.304], [-2.834, 4.589, 23.448], [3.122, 5.993, 23.42], [-0.862, 8.838, 23.393], [-2.484, 6.988, 23.846], [1.452, 4.157, 23.76], [7.471, 5.612, 23.75], [3.526, 8.415, 23.743], [3.866, 3.246, 24.032], [-0.117, 6.124, 24.098], [-2.094, 1.92, 24.113], [-6.084, 4.764, 24.066]]}, "structure_relaxed_in_r2scan": {"lattice_angstrom": [[8.019, 5.671, 0.0], [-8.019, 5.671, 0.0], [-0.174, -5.566, 41.702]], "species": ["Al", "Al", "Al", "Al", "Cu", "Cu", "Cu", "Cu", "Al", "Al", "Al", "Al", "Al", "Al", "Al", "Al", "Cu", "Cu", "Ga", "Al", "Al", "Al", "Ga", "Ga", "As", "Al", "As", "Ga", "As", "As", "As", "As", "As", "Ga", "Ga", "As", "Ga", "Ga", "Ga", "Ga", "Ga", "Ga", "As", "As", "As", "As", "Ga", "As", "Ga", "As", "Ga", "As", "Ga", "As", "Ga", "As", "Ga", "As", "Ga", "As", "Ga", "As", "Ga", "As", "Ga", "As", "Ga", "As", "Ga", "As", "Ga", "As", "Ga", "As", "Ga", "As", "Ga", "As", "Ga", "As", "Ga", "As", "Ga", "As", "Ga", "As", "Ga", "As", "Ga", "As", "Ga", "As", "Ga", "As", "Ga", "As", "Ga", "As", "Ga", "As", "Ga", "As", "As", "As", "As", "As", "Ga", "Ga", "Ga", "Ga", "Ga", "Ga", "Ga", "Ga", "As", "As", "As", "As", "Ga", "As", "Al", "As", "As", "As", "Ga", "Ga", "Al", "Al", "Ga", "Cu", "Cu", "Al", "Cu", "Cu", "Al", "Al", "Al", "Al", "Al", "Al", "Al", "Al", "Cu", "Cu", "Cu", "Cu", "Al", "Al", "Al", "Al", "Al", "Al", "Al", "Al", "Cu", "Cu", "Cu", "Cu", "Al", "Al", "Al", "Al", "Al", "Al", "Al", "Al", "Cu", "Cu", "Cu", "Cu", "Al", "Al", "Al", "Al", "Al", "Al", "Al", "Al", "Cu", "Cu", "Cu", "Cu", "Al", "Al", "Al", "Al", "Al", "Al", "Al", "Al", "Cu", "Cu", "Cu", "Cu", "Al", "Al", "Al", "Al"], "cartesian_positions_angstrom": [[1.64, 2.136, -16.474], [-2.399, 4.924, -16.401], [3.761, 6.347, -16.267], [-0.292, 9.288, -16.208], [2.063, 8.261, -16.1], [0.07, 4.088, -16.079], [-3.965, 6.884, -16.015], [6.116, 5.447, -15.852], [4.446, 3.644, -15.746], [0.257, 6.618, -15.77], [-5.732, 5.038, -15.718], [-1.488, 2.214, -15.612], [2.146, 4.528, -14.762], [4.126, 8.738, -14.746], [-2.043, 7.417, -14.463], [0.002, 11.472, -14.257], [-3.56, 5.393, -14.094], [0.537, 2.646, -14.124], [2.249, 6.961, -13.983], [-0.995, 4.972, -14.024], [-5.386, 7.054, -13.985], [4.976, 6.222, -13.724], [-1.988, 8.541, -12.184], [-2.191, 2.461, -12.052], [-0.001, 10.046, -12.15], [1.982, 8.563, -12.055], [-3.968, 4.236, -12.039], [2.068, 2.907, -12.023], [4.081, 4.415, -12.084], [-0.19, 4.045, -11.925], [-1.997, 7.157, -10.102], [1.994, 7.096, -10.05], [-6.002, 7.115, -10.033], [0.014, 11.336, -10.052], [-3.973, 5.715, -10.048], [6.003, 7.019, -9.898], [-0.035, 5.705, -10.008], [3.994, 5.648, -9.97], [-1.993, 8.505, -8.039], [2.001, 8.496, -8.027], [1.998, 2.83, -8.012], [-2.01, 2.86, -7.995], [-4.016, 4.269, -8.04], [0.015, 9.926, -8.03], [-0.001, 4.259, -8.019], [3.997, 4.226, -7.992], [-4.01, 5.671, -6.015], [2.005, 7.088, -6.015], [0.0, 0.0, -6.015], [-2.005, 7.088, -6.015], [0.0, 5.671, -6.015], [-2.005, 1.418, -6.015], [4.01, 5.671, -6.015], [2.005, 1.418, -6.015], [-2.005, 8.506, -4.01], [-4.01, 4.253, -4.01], [2.005, 2.835, -4.01], [0.0, 9.924, -4.01], [2.005, 8.506, -4.01], [0.0, 4.253, -4.01], [-2.005, 2.835, -4.01], [4.01, 4.253, -4.01], [-8.019, 5.671, -2.005], [-2.005, 7.088, -2.005], [4.01, 5.671, -2.005], [2.005, 1.418, -2.005], [-4.01, 5.671, -2.005], [2.005, 7.088, -2.005], [0.0, 5.671, -2.005], [6.015, 7.088, -2.005], [2.005, 2.835, 0.0], [0.0, 9.924, 0.0], [-2.005, 2.835, 0.0], [4.01, 4.253, 0.0], [-2.005, 8.506, 0.0], [-4.01, 4.253, 0.0], [2.005, 8.506, 0.0], [0.0, 4.253, 0.0], [4.01, 5.671, 2.005], [-6.015, 7.088, 2.005], [0.0, 5.671, 2.005], [-2.005, 1.418, 2.005], [0.0, 0.0, 2.005], [-2.005, 7.088, 2.005], [-4.01, 5.671, 2.005], [2.005, 7.088, 2.005], [-2.005, 2.835, 4.01], [4.01, 4.253, 4.01], [2.005, 8.506, 4.01], [0.0, 4.253, 4.01], [2.005, 2.835, 4.01], [0.0, 9.924, 4.01], [-2.005, 8.506, 4.01], [-4.01, 4.253, 4.01], [0.0, 5.671, 6.015], [-2.005, 1.418, 6.015], [-4.01, 5.671, 6.015], [2.005, 7.088, 6.015], [4.01, 5.671, 6.015], [-6.015, 7.088, 6.015], [0.0, 0.0, 6.015], [-2.005, 7.088, 6.015], [4.008, 4.228, 7.982], [-4.022, 4.257, 8.028], [0.001, 4.271, 8.022], [0.009, 9.944, 8.046], [-1.995, 2.867, 7.996], [1.992, 2.833, 8.017], [1.989, 8.506, 8.025], [-1.99, 8.507, 8.033], [4.068, 5.692, 9.922], [-4.006, 5.717, 10.005], [0.01, 11.403, 10.041], [-0.047, 5.66, 10.052], [6.024, 7.125, 9.974], [1.996, 7.033, 10.003], [-5.998, 7.153, 10.07], [-2.015, 7.12, 10.065], [2.093, 8.477, 11.947], [4.135, 4.514, 12.01], [2.177, 3.029, 11.999], [-3.953, 4.286, 12.017], [-0.082, 9.922, 12.076], [-0.13, 4.097, 12.041], [-2.101, 8.418, 12.18], [-2.178, 2.523, 12.205], [4.946, 6.28, 13.79], [-0.774, 5.55, 13.947], [-5.179, 7.517, 14.1], [3.323, 8.319, 14.145], [7.413, 5.489, 14.178], [1.0, 9.198, 14.246], [1.27, 4.069, 14.225], [-2.592, 7.142, 14.197], [-4.15, 5.119, 14.418], [1.761, 6.496, 14.632], [-0.378, 2.178, 14.827], [-2.297, 9.415, 14.915], [-6.532, 5.901, 15.786], [3.308, 4.52, 15.811], [-2.679, 3.152, 15.781], [-0.523, 7.409, 15.9], [3.78, 6.923, 16.073], [-2.239, 5.578, 16.032], [1.728, 2.688, 16.198], [-0.207, 9.835, 16.258], [6.175, 6.108, 16.415], [-3.814, 7.547, 16.469], [0.146, 4.628, 16.456], [2.291, 8.9, 16.582], [1.789, 6.376, 17.722], [-2.164, 9.284, 17.798], [-4.145, 5.052, 17.714], [-0.2, 2.145, 17.751], [4.219, 5.562, 18.03], [0.247, 8.371, 18.104], [-1.788, 4.142, 17.998], [-5.772, 6.934, 18.05], [4.571, 7.982, 18.369], [0.586, 10.784, 18.502], [-1.428, 6.531, 18.438], [2.572, 3.699, 18.432], [0.262, 4.565, 19.578], [-3.723, 7.406, 19.594], [2.306, 8.812, 19.601], [6.261, 5.996, 19.575], [4.628, 4.154, 19.951], [0.624, 6.986, 19.991], [-1.401, 2.745, 19.941], [-5.378, 5.576, 19.978], [3.046, 6.099, 20.274], [-0.964, 8.941, 20.32], [-2.974, 4.694, 20.246], [1.032, 1.862, 20.274], [2.674, 3.614, 21.523], [-1.352, 6.436, 21.556], [4.664, 7.867, 21.526], [0.665, 10.714, 21.552], [-2.927, 8.4, 21.869], [1.078, 5.549, 21.833], [-0.951, 1.328, 21.825], [-4.921, 4.168, 21.856], [5.415, 5.16, 22.198], [1.432, 7.989, 22.225], [-0.605, 3.75, 22.234], [-4.563, 6.573, 22.241], [1.095, 1.782, 23.316], [-2.865, 4.598, 23.464], [3.119, 5.995, 23.396], [-0.877, 8.852, 23.39], [-2.521, 7.001, 23.826], [1.437, 4.175, 23.755], [7.443, 5.624, 23.751], [3.478, 8.417, 23.739], [3.844, 3.274, 24.035], [-0.159, 6.118, 24.086], [-2.144, 1.9, 24.11], [-6.126, 4.751, 24.065]]}}, {"contact_face": "(301)", "contact_strains_percent": [1.3, -4.1], "area_angstrom2": 90.9, "formula": "Al56As57Cu28Ga54", "electron_barrier_eV": 0.69, "hole_barrier_eV": 0.53, "interface_energy_J_per_m2": 0.97, "rough_electron_barriers_at_the_semiconductors_upper_and_lower_faces_from_the_field_in_its_middle_eV": [0.57, 0.81], "k_mesh": [4, 2, 1], "largest_force_eV_per_angstrom": 0.069, "relaxation_settled": true, "thickest_mixed_layer_angstrom": 1.8, "contact_atoms": 84, "contact_atoms_over_3.6_angstrom_from_the_semiconductors": 53, "structure_from_the_learned_potential": {"lattice_angstrom": [[-8.019, 0.0, 0.0], [-4.01, -11.341, 0.0], [2.161, 5.052, 41.656]], "species": ["Al", "Al", "Al", "Al", "Cu", "Cu", "Al", "Al", "Al", "Al", "Cu", "Cu", "Al", "Al", "Al", "Al", "Cu", "Cu", "Al", "Ga", "Al", "Cu", "As", "Ga", "As", "Al", "Al", "As", "As", "Ga", "Ga", "Ga", "As", "As", "Ga", "As", "Ga", "As", "As", "As", "As", "As", "Ga", "Ga", "Ga", "Ga", "Ga", "Ga", "Ga", "Ga", "As", "As", "As", "As", "Ga", "As", "Ga", "As", "Ga", "As", "Ga", "As", "Ga", "As", "Ga", "As", "Ga", "As", "Ga", "As", "Ga", "As", "Ga", "As", "Ga", "As", "Ga", "As", "Ga", "As", "Ga", "As", "Ga", "As", "Ga", "As", "Ga", "As", "Ga", "As", "Ga", "As", "Ga", "As", "Ga", "As", "Ga", "As", "Ga", "As", "Ga", "As", "Ga", "As", "Ga", "As", "Ga", "As", "Ga", "As", "As", "As", "As", "As", "Ga", "Ga", "Ga", "Ga", "Ga", "Ga", "Ga", "Ga", "As", "As", "As", "As", "As", "Al", "As", "As", "Ga", "As", "Ga", "Ga", "As", "Cu", "Al", "Al", "Al", "Cu", "Al", "Cu", "Al", "Al", "Cu", "Al", "Cu", "Al", "Al", "Al", "Al", "Cu", "Cu", "Al", "Al", "Al", "Al", "Cu", "Cu", "Al", "Al", "Al", "Al", "Cu", "Cu", "Al", "Al", "Al", "Al", "Cu", "Cu", "Al", "Al", "Al", "Al", "Cu", "Cu", "Al", "Al", "Al", "Al", "Cu", "Cu", "Al", "Al", "Al", "Al", "Cu", "Cu", "Al", "Al", "Al", "Al", "Cu", "Cu"], "cartesian_positions_angstrom": [[-5.006, -7.665, -18.611], [-7.82, -7.732, -18.55], [-7.025, -2.087, -18.398], [-1.804, -2.037, -18.321], [-10.461, -10.963, -17.923], [-4.338, -5.279, -17.959], [-2.298, -6.701, -17.803], [-4.446, -1.058, -17.512], [-8.315, -4.704, -17.575], [-6.492, -10.451, -17.487], [-6.392, -6.194, -17.157], [-0.495, -0.478, -16.906], [-4.032, -9.421, -16.794], [-5.809, -3.837, -16.575], [-9.268, -9.194, -16.537], [-2.921, -3.756, -16.49], [-8.492, -6.889, -16.24], [-2.572, -1.244, -15.983], [-4.252, -6.908, -15.998], [-6.537, -1.277, -15.855], [-6.574, -8.337, -15.82], [-4.524, -2.338, -15.109], [-1.992, -4.275, -14.161], [-7.966, -5.764, -14.196], [-10.02, -9.882, -14.167], [-8.128, 0.022, -14.258], [-4.028, -0.064, -14.123], [-5.914, -4.256, -14.002], [-6.092, -9.844, -13.907], [-3.946, -5.751, -13.836], [-2.029, -2.822, -12.129], [-9.935, -8.504, -12.082], [-8.066, -1.362, -12.156], [-7.97, -7.034, -12.046], [-6.067, -2.787, -12.025], [-4.039, -1.417, -12.05], [-6.014, -8.488, -11.892], [-3.958, -7.156, -11.899], [-1.994, -4.218, -10.073], [-10.008, -9.938, -10.07], [-6.022, -4.242, -10.033], [-6.019, -9.951, -9.959], [-8.018, -0.008, -10.077], [-8.027, -5.653, -10.023], [-4.013, -0.021, -10.003], [-3.988, -5.642, -9.986], [-10.024, -8.52, -8.039], [-1.993, -2.834, -8.034], [-6.019, -2.84, -8.02], [-6.015, -8.494, -7.996], [-8.012, -1.411, -8.043], [-8.026, -7.086, -8.023], [-4.009, -1.436, -8.006], [-4.004, -7.086, -8.005], [-8.019, -5.671, -6.015], [-10.024, -9.924, -6.015], [-4.01, -5.671, -6.015], [-6.015, -9.924, -6.015], [-4.01, 0.0, -6.015], [-6.015, -4.253, -6.015], [0.0, 0.0, -6.015], [-2.005, -4.253, -6.015], [-6.015, -2.835, -4.01], [-8.019, -7.088, -4.01], [-2.005, -2.835, -4.01], [-4.01, -7.088, -4.01], [-6.015, -8.506, -4.01], [-4.01, -1.418, -4.01], [-10.024, -8.506, -4.01], [-8.019, -1.418, -4.01], [-4.01, 0.0, -2.005], [-6.015, -4.253, -2.005], [0.0, 0.0, -2.005], [-2.005, -4.253, -2.005], [-4.01, -5.671, -2.005], [-6.015, -9.924, -2.005], [-8.019, -5.671, -2.005], [-10.024, -9.924, -2.005], [-6.015, -8.506, 0.0], [-4.01, -1.418, 0.0], [-10.024, -8.506, 0.0], [-8.019, -1.418, 0.0], [-2.005, -2.835, 0.0], [-4.01, -7.088, 0.0], [-6.015, -2.835, 0.0], [-8.019, -7.088, 0.0], [-4.01, -5.671, 2.005], [-6.015, -9.924, 2.005], [-8.019, -5.671, 2.005], [-10.024, -9.924, 2.005], [0.0, 0.0, 2.005], [-2.005, -4.253, 2.005], [-4.01, 0.0, 2.005], [-6.015, -4.253, 2.005], [-2.005, -2.835, 4.01], [-4.01, -7.088, 4.01], [-6.015, -2.835, 4.01], [-8.019, -7.088, 4.01], [-10.024, -8.506, 4.01], [-8.019, -1.418, 4.01], [-6.015, -8.506, 4.01], [-4.01, -1.418, 4.01], [0.0, 0.0, 6.015], [-2.005, -4.253, 6.015], [-4.01, 0.0, 6.015], [-6.015, -4.253, 6.015], [-8.019, -5.671, 6.015], [-10.024, -9.924, 6.015], [-4.01, -5.671, 6.015], [-6.015, -9.924, 6.015], [-8.027, -1.421, 8.002], [-4.004, -1.423, 8.007], [-4.006, -7.112, 8.022], [-8.035, -7.098, 8.027], [-6.013, -2.843, 7.995], [-2.014, -2.858, 8.038], [-10.02, -8.512, 8.037], [-6.029, -8.498, 8.042], [-8.011, 0.163, 9.859], [-3.991, 0.028, 9.967], [-3.998, -5.722, 10.034], [-8.062, -5.735, 10.056], [-6.037, -4.35, 9.941], [-9.977, -9.88, 10.101], [-2.019, -4.267, 10.098], [-6.03, -9.842, 10.122], [-8.076, -1.321, 11.782], [-6.067, -2.784, 11.77], [-4.053, -1.432, 11.902], [-3.948, -7.152, 12.145], [-2.049, -2.886, 12.157], [-8.054, -7.024, 12.239], [-9.968, -8.684, 12.316], [-6.068, -8.615, 12.361], [-5.979, -4.508, 13.62], [-7.954, -2.928, 13.684], [-4.61, -0.124, 13.899], [-7.422, -0.338, 13.932], [-3.053, -5.809, 14.033], [-7.98, -8.924, 14.097], [-8.311, -5.447, 14.296], [-2.065, -3.606, 14.45], [-4.242, -8.418, 14.66], [-6.166, -10.5, 14.595], [-10.171, -9.765, 14.751], [-6.115, -2.527, 15.248], [-4.226, -4.133, 15.326], [-3.499, -1.77, 15.69], [-9.648, -7.479, 15.621], [-0.777, -1.794, 15.781], [-6.775, -7.516, 15.797], [-4.195, -10.575, 16.002], [-6.269, -5.003, 16.163], [-4.271, -6.444, 16.548], [-8.15, -9.969, 16.48], [-2.255, -4.424, 16.805], [-6.167, -0.373, 16.706], [-2.183, -0.123, 17.057], [-8.255, -5.864, 17.023], [-5.583, -9.1, 17.562], [-7.643, -3.411, 17.582], [-10.816, -9.094, 17.5], [-4.816, -3.388, 17.66], [-4.193, -0.902, 18.049], [-10.25, -6.675, 17.982], [-8.212, -8.075, 18.399], [-2.201, -2.32, 18.444], [-8.233, -0.371, 18.532], [-6.25, -6.08, 18.522], [-6.218, -1.772, 18.968], [-4.226, -7.493, 18.943], [-9.643, -10.649, 19.388], [-3.646, -5.071, 19.407], [-6.805, -10.725, 19.472], [-8.831, -5.107, 19.451], [-8.23, -2.608, 19.903], [-6.223, -8.264, 19.925], [-4.217, -9.69, 20.329], [-6.24, -4.045, 20.295], [-4.232, -2.047, 20.42], [-10.219, -7.683, 20.377], [-2.239, -3.482, 20.768], [-8.223, -9.103, 20.82], [-1.583, -0.973, 21.257], [-7.668, -6.67, 21.327], [-6.798, -0.995, 21.32], [-4.802, -6.761, 21.393], [-4.254, -4.291, 21.774], [-10.221, -9.881, 21.775], [-4.159, 0.011, 22.141], [-2.277, -5.734, 22.252], [-8.288, -3.773, 22.238], [-6.207, -9.316, 22.298], [-6.281, -5.134, 22.711], [-4.196, -10.714, 22.721]]}, "structure_relaxed_in_r2scan": {"lattice_angstrom": [[-8.019, 0.0, 0.0], [-4.01, -11.341, 0.0], [2.218, 5.064, 41.661]], "species": ["Al", "Al", "Al", "Al", "Cu", "Cu", "Al", "Al", "Al", "Al", "Cu", "Cu", "Al", "Al", "Al", "Al", "Cu", "Cu", "Al", "Ga", "Al", "Cu", "As", "Ga", "As", "Al", "Al", "As", "As", "Ga", "Ga", "Ga", "As", "As", "Ga", "As", "Ga", "As", "As", "As", "As", "As", "Ga", "Ga", "Ga", "Ga", "Ga", "Ga", "Ga", "Ga", "As", "As", "As", "As", "Ga", "As", "Ga", "As", "Ga", "As", "Ga", "As", "Ga", "As", "Ga", "As", "Ga", "As", "Ga", "As", "Ga", "As", "Ga", "As", "Ga", "As", "Ga", "As", "Ga", "As", "Ga", "As", "Ga", "As", "Ga", "As", "Ga", "As", "Ga", "As", "Ga", "As", "Ga", "As", "Ga", "As", "Ga", "As", "Ga", "As", "Ga", "As", "Ga", "As", "Ga", "As", "Ga", "As", "Ga", "As", "As", "As", "As", "As", "Ga", "Ga", "Ga", "Ga", "Ga", "Ga", "Ga", "Ga", "As", "As", "As", "As", "As", "Al", "As", "As", "Ga", "As", "Ga", "Ga", "As", "Cu", "Al", "Al", "Al", "Cu", "Al", "Cu", "Al", "Al", "Cu", "Al", "Cu", "Al", "Al", "Al", "Al", "Cu", "Cu", "Al", "Al", "Al", "Al", "Cu", "Cu", "Al", "Al", "Al", "Al", "Cu", "Cu", "Al", "Al", "Al", "Al", "Cu", "Cu", "Al", "Al", "Al", "Al", "Cu", "Cu", "Al", "Al", "Al", "Al", "Cu", "Cu", "Al", "Al", "Al", "Al", "Cu", "Cu", "Al", "Al", "Al", "Al", "Cu", "Cu"], "cartesian_positions_angstrom": [[-5.053, -7.669, -18.593], [-7.847, -7.741, -18.511], [-7.052, -2.09, -18.422], [-1.842, -2.033, -18.353], [-10.485, -10.945, -17.962], [-4.367, -5.27, -17.968], [-2.32, -6.694, -17.784], [-4.486, -1.05, -17.538], [-8.338, -4.672, -17.557], [-6.524, -10.432, -17.511], [-6.428, -6.174, -17.159], [-0.522, -0.469, -16.962], [-4.057, -9.427, -16.827], [-5.813, -3.818, -16.604], [-9.355, -9.136, -16.486], [-2.929, -3.706, -16.473], [-8.497, -6.876, -16.224], [-2.59, -1.198, -16.016], [-4.286, -6.908, -16.018], [-6.623, -1.316, -15.871], [-6.583, -8.325, -15.806], [-4.555, -2.27, -15.204], [-1.954, -4.317, -14.169], [-7.935, -5.802, -14.16], [-9.945, -9.939, -14.14], [-8.109, 0.051, -14.255], [-3.95, -0.104, -14.079], [-5.894, -4.287, -14.015], [-6.065, -9.828, -13.897], [-3.92, -5.769, -13.838], [-2.008, -2.84, -12.136], [-9.922, -8.53, -12.072], [-8.049, -1.366, -12.166], [-7.972, -7.046, -12.012], [-6.04, -2.795, -12.052], [-4.008, -1.423, -12.002], [-6.003, -8.477, -11.888], [-3.94, -7.164, -11.89], [-1.982, -4.216, -10.067], [-10.001, -9.946, -10.051], [-6.011, -4.239, -10.043], [-6.01, -9.948, -9.957], [-8.011, -0.013, -10.083], [-8.019, -5.648, -10.012], [-3.998, -0.025, -9.989], [-3.977, -5.638, -9.988], [-10.023, -8.517, -8.04], [-1.988, -2.83, -8.033], [-6.014, -2.84, -8.025], [-6.01, -8.494, -7.999], [-8.006, -1.409, -8.043], [-8.022, -7.087, -8.018], [-4.004, -1.436, -7.994], [-4.001, -7.082, -8.004], [-8.019, -5.671, -6.015], [-10.024, -9.924, -6.015], [-4.01, -5.671, -6.015], [-6.015, -9.924, -6.015], [-4.01, 0.0, -6.015], [-6.015, -4.253, -6.015], [0.0, 0.0, -6.015], [-2.005, -4.253, -6.015], [-6.015, -2.835, -4.01], [-8.019, -7.088, -4.01], [-2.005, -2.835, -4.01], [-4.01, -7.088, -4.01], [-6.015, -8.506, -4.01], [-4.01, -1.418, -4.01], [-10.024, -8.506, -4.01], [-8.019, -1.418, -4.01], [-4.01, 0.0, -2.005], [-6.015, -4.253, -2.005], [0.0, 0.0, -2.005], [-2.005, -4.253, -2.005], [-4.01, -5.671, -2.005], [-6.015, -9.924, -2.005], [-8.019, -5.671, -2.005], [-10.024, -9.924, -2.005], [-6.015, -8.506, 0.0], [-4.01, -1.418, 0.0], [-10.024, -8.506, 0.0], [-8.019, -1.418, 0.0], [-2.005, -2.835, 0.0], [-4.01, -7.088, 0.0], [-6.015, -2.835, 0.0], [-8.019, -7.088, 0.0], [-4.01, -5.671, 2.005], [-6.015, -9.924, 2.005], [-8.019, -5.671, 2.005], [-10.024, -9.924, 2.005], [0.0, 0.0, 2.005], [-2.005, -4.253, 2.005], [-4.01, 0.0, 2.005], [-6.015, -4.253, 2.005], [-2.005, -2.835, 4.01], [-4.01, -7.088, 4.01], [-6.015, -2.835, 4.01], [-8.019, -7.088, 4.01], [-10.024, -8.506, 4.01], [-8.019, -1.418, 4.01], [-6.015, -8.506, 4.01], [-4.01, -1.418, 4.01], [0.0, 0.0, 6.015], [-2.005, -4.253, 6.015], [-4.01, 0.0, 6.015], [-6.015, -4.253, 6.015], [-8.019, -5.671, 6.015], [-10.024, -9.924, 6.015], [-4.01, -5.671, 6.015], [-6.015, -9.924, 6.015], [-8.03, -1.427, 7.996], [-4.008, -1.428, 7.997], [-4.012, -7.106, 8.025], [-8.038, -7.096, 8.019], [-6.016, -2.847, 8.002], [-2.018, -2.866, 8.044], [-10.024, -8.509, 8.039], [-6.033, -8.502, 8.047], [-8.013, 0.164, 9.85], [-4.006, 0.027, 9.956], [-4.005, -5.731, 10.055], [-8.072, -5.744, 10.061], [-6.047, -4.357, 9.941], [-9.982, -9.87, 10.093], [-2.026, -4.27, 10.086], [-6.044, -9.851, 10.115], [-8.093, -1.316, 11.781], [-6.086, -2.792, 11.775], [-4.085, -1.425, 11.892], [-3.969, -7.204, 12.163], [-2.074, -2.88, 12.133], [-8.075, -7.018, 12.246], [-9.976, -8.702, 12.336], [-6.095, -8.635, 12.361], [-6.011, -4.54, 13.602], [-7.959, -2.929, 13.668], [-4.639, -0.139, 13.905], [-7.454, -0.353, 13.948], [-3.078, -5.834, 14.05], [-7.976, -8.944, 14.104], [-8.335, -5.427, 14.306], [-2.086, -3.596, 14.407], [-4.256, -8.418, 14.794], [-6.168, -10.541, 14.581], [-10.178, -9.78, 14.795], [-6.122, -2.565, 15.231], [-4.23, -4.134, 15.304], [-3.508, -1.775, 15.691], [-9.642, -7.469, 15.616], [-0.802, -1.835, 15.785], [-6.789, -7.506, 15.819], [-4.194, -10.603, 16.036], [-6.255, -4.98, 16.182], [-4.26, -6.398, 16.584], [-8.145, -9.978, 16.474], [-2.209, -4.402, 16.724], [-6.158, -0.429, 16.683], [-2.18, -0.126, 17.077], [-8.251, -5.852, 16.995], [-5.578, -9.078, 17.56], [-7.626, -3.396, 17.598], [-10.803, -9.09, 17.503], [-4.798, -3.4, 17.653], [-4.187, -0.894, 18.046], [-10.238, -6.64, 17.986], [-8.206, -8.055, 18.388], [-2.204, -2.353, 18.452], [-8.215, -0.364, 18.544], [-6.251, -6.073, 18.521], [-6.196, -1.771, 18.978], [-4.215, -7.468, 18.95], [-9.641, -10.635, 19.364], [-3.629, -5.041, 19.406], [-6.79, -10.717, 19.472], [-8.823, -5.087, 19.433], [-8.214, -2.583, 19.912], [-6.21, -8.247, 19.937], [-4.2, -9.666, 20.328], [-6.228, -4.022, 20.293], [-4.203, -2.037, 20.421], [-10.21, -7.661, 20.389], [-2.222, -3.47, 20.768], [-8.213, -9.094, 20.797], [-1.563, -0.965, 21.252], [-7.643, -6.639, 21.288], [-6.775, -1.02, 21.333], [-4.8, -6.734, 21.39], [-4.242, -4.266, 21.782], [-10.198, -9.886, 21.764], [-4.148, 0.008, 22.152], [-2.244, -5.695, 22.226], [-8.24, -3.72, 22.224], [-6.192, -9.31, 22.312], [-6.26, -5.113, 22.702], [-4.165, -10.713, 22.725]]}}], "notes_on_the_results": {"notes": ["in cell 1 the two interfaces together are rich in the semiconductor's anions, as the search could choose among a face's endings and add atoms; a real contact with fewer to draw on could have another barrier", "in 2 of its 4 cells the two crystals have mixed, so the interface isn't abrupt: the barrier there is that of the mixed layer found, and not of the contact's own crystal and face, and the interface energy includes the heat of that reaction, as far as this thin cell and short search let it go", "the search could add or remove atoms at the chemical potentials given, as if from a reservoir, and the interface energy includes what that gained; had the two crystals been their only source, with pure elements left over, the same cells would give 1.04 J/m², or less if those elements reacted in turn", "the calculated gap is 0.2 to 0.4 eV narrower than the measured one"]}, "run_times": ["structure search with the learned potential PET-MAD, 5 runs (93 to 202 atoms): 324 to 1,379 s each on 16 vCPUs (AMD EPYC, Intel Xeon).", "r²SCAN relaxation in our DFT code, 4 runs (93 to 198 atoms): 54 to 315 s each on 16 vCPUs (AMD EPYC).", "r²SCAN single point in our DFT code (150 atoms): 882 s on 16 vCPUs (AMD EPYC).", "r²SCAN single point in our DFT code (93 atoms): 105 s on 16 vCPUs (AMD EPYC).", "r²SCAN single point in our DFT code, 2 runs (195 to 198 atoms): 170 to 329 s each on 60 vCPUs (AMD EPYC, Intel Xeon)."]}